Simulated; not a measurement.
{"formula": "KBa3IrO6", "space_group": "R-3c", "property": "band gap and magnetic moments under pressure", "method": {"name": "r²SCAN, from cells of slightly less and more volume with the shape and atoms relaxed, at 0 K", "program": "dft", "known_error": "In our tests of r²SCAN on nine mostly stiff crystals without moments, the gap's dE/d ln V was on average 1.0 eV from the measured one and its dE/dP 7 meV per GPa, though a soft crystal's error per GPa can be many times that, and those tests say nothing of a magnet's slopes."}, "notes": ["The slopes leave out spin–orbit coupling, which can change them.", "The remaining notes are on the crystal's structure and ground state.", "With spin–orbit coupling a gap in r²SCAN is usually too narrow, so it needn't be nearer the real one than the gap without.", "The magnetic orders were compared without spin–orbit coupling, which is strong on Ir, and can change which is lowest.", "r²SCAN can choose the wrong magnetic order, or give one to a crystal that really has none."], "caution": "The crystal's structure or ground state is in some doubt; see the notes after the results.", "structure": {"cell": {"a": 10.089, "c": 12.678}, "sites": [["K", "6a", 0, 0, 0.25], ["Ba", "18e", 0.3595, 0, 0.25], ["Ir", "6b", 0, 0, 0], ["O", "36f", 0.0185, 0.1721, 0.4095]], "relaxed_in": "r²SCAN", "starting_structure": "a guess, made by putting other elements into another crystal's structure, and relaxing or resizing it with learned potentials"}, "values": {"gap_slope_with_pressure_meV_per_GPa": -16.0, "gap_slope_with_log_volume_eV": 1.27, "least_direct_gap_slope_with_log_volume_eV": 1.16, "log_moment_slope_with_log_volume": 0.14, "hydrostatic_bulk_modulus_GPa": 79.7}, "ground_state": {"method": "r²SCAN", "program": "dft", "energy_above_hull_meV_per_atom": 0, "band_gap_eV": 0.38, "band_gap_with_spin_orbit_eV": 0.28, "magnetic_order": "antiferromagnetic"}, "notes_on_the_results": {"notes": ["With 1% less and more volume (steps of 0.01 in ln V), and the shape and atoms relaxed, in the same magnetic order, the pressure changes by +0.82 and −0.77 GPa, which is a bulk modulus of 79.7 GPa. Each 1% of volume changes a by 0.31% and c by 0.37%.", "The r²SCAN gap changes by −13 meV when squeezed and by +12 meV when stretched, so dE/d ln V is 1.27 eV and dE/dP is −16.0 meV per GPa.", "The least direct gap changes by −12 meV when squeezed and by +11 meV when stretched, so its dE/d ln V is 1.16 eV and its dE/dP is −14.6 meV per GPa.", "The integral of the spin density's size, which is 0.19 μB per atom, changes by −0.15% when squeezed and by +0.14% when stretched, so d ln m/d ln V is 0.14.", "The remaining notes are on the crystal's structure and ground state.", "In its magnetic order, a distortion strains the crystal by up to 0.3% and shifts atoms by up to 0.06 Å, which is averaged out in the structure that is given.", "The ground state's band edges weren't searched for again with spin–orbit coupling, so its gap with that may be too wide.", "Without a U, the gap in r²SCAN of a compound with moments on an open d shell can be several times too narrow.", "By the formula's charges, its Ir has four 5d electrons, and in an octahedron spin–orbit coupling usually leaves such an ion with no moment (J = 0). So the real crystal may well have no moments on Ir, and no order of them. In our tests K₂OsBr₆ and Ba₂YIrO₆ kept their moments even with the coupling, though both are really non-magnetic (Warzanowski et al., doi:10.1103/PhysRevB.108.125120, 2023; and Hammerath et al., arXiv:1707.06027, 2017)."]}, "run_times": {"this_property": ["r²SCAN relaxation in a fixed cell, 7 runs (44 atoms, 54 k-points, spin-polarised): from 41 s (5 steps) to 4.2 min (6 steps) on 16 vCPUs, summing to 11 min.", "r²SCAN single point with band energies, 3 runs (44 atoms, 54 k-points, bands at 24 k-points, spin-polarised): 97 s to 2.8 min each on 16 vCPUs (Intel Xeon), summing to 6.1 min.", "Together these used 4.6 vCPU-hours."]}}